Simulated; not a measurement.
{"formula": "K2MnCr2S6", "space_group": "C2/m", "property": "magnetocrystalline anisotropy and orbital moments", "method": {"name": "r²SCAN with spin–orbit coupling, in the projected form, by second variation, without the spins' canting", "program": "dft", "known_error": "On insulators with first-row d³ or high-spin d⁵ ions in our tests, it missed the measured anisotropy by up to 0.35 meV per magnetic atom. On eight of those in the DFT code, second variation missed by up to 0.13 meV, which was half of that crystal's measured value, and gave the wrong sign for one with a tiny anisotropy. r²SCAN has no unique form for spins that can tilt. On 60 random magnets with small cells, in the DFT code but with older PAW data and coarser k-meshes, the spin–orbit part in its multicollinear form, which we trust less, differed from the projected form's by a median of 21%, and had the other sign for 6."}, "notes": ["These values belong to the calculated collinear order, which may well not be the real one, and another order would have others.", "The anisotropy is for 0 K, and includes the dipolar energy. We haven't tested the orbital moments against measurements.", "An element's sites are numbered as they come in the structure.", "The remaining notes are on the crystal's structure and ground state.", "r²SCAN can choose the wrong magnetic order, or give one to a crystal that really has none."], "caution": "Some of these results are doubtful; see the notes after them.", "values": {"anisotropy_constant_MJ_per_m3": 0.0038, "anisotropy_energy_meV_per_magnetic_atom": 0.0019, "easy_axis": "b", "hard_axis": "[103]", "direction_is_clear_of_the_known_error": false, "spin_magnetisation_T": 0.44, "orbital_moments_μB": {"spins along b": {"Cr": -0.016}, "spins along a": {"Cr": -0.016}}}, "structure": {"cell": {"a": 6.114, "b": 10.579, "c": 7.625, "beta": 105.77}, "sites": [["K", "4g", 0, 0.1681, 0], ["Mn", "2c", 0, 0, 0.5], ["Cr", "4h", 0, 0.3327, 0.5], ["S", "4i", 0.27, 0, 0.3255], ["S", "8j", 0.2239, 0.1632, 0.6745]], "relaxed_in": "r²SCAN", "starting_structure": "a calculated one from the Alexandria database"}, "ground_state": {"method": "r²SCAN", "program": "dft", "energy_above_hull_meV_per_atom": 3, "magnetic_order": "ferromagnetic", "kind_of_order_is_decided_in_this_method": false}, "notes_on_the_results": {"notes": ["Spin–orbit coupling is added to the collinear state by second variation. In r²SCAN the spin moments within atomic spheres are Mn 3.16, Cr 2.76, S1 −0.08, S2 −0.08 μB. The magnetic atoms are taken to be those of Mn and Cr. Without spin–orbit coupling, and on a rough k-mesh, the gap is about 1.1 eV.", "The easiest direction comes out as b. Spins along a cost 0.0019 meV per magnetic atom more, and along [103], the hardest, 0.0501. The barrier between the first two is K = 0.0038 MJ/m³, to within about 0.0029 from the k-points and their smearing. K is too near its error, so which direction is easier isn't settled.", "In meV per magnetic atom, the energy along a less that along b is made of +0.0018 from spin–orbit coupling in second variation and +0.0001 from the dipolar fields between the atoms (without a sample's shape). Half the change in each element's spin–orbit energy is K −0.0001, Mn +0.0015, Cr +0.0001, S +0.0003. That splits what two elements cause together equally between them, and would add up to the first part if second order were exact.", "Orbital moments are means over a site's atoms, projected on orthogonalised (Löwdin) atomic orbitals, in second variation, and positive where parallel to the atom's spin.", "The anisotropy field 2|K|/M would be 0.0215 T and the hardness 0.16, but no field, magnetic hardness or energy product is given as a value, since K's sign isn't settled.", "The dipolar part is summed over the spin density of the run without spin–orbit coupling. It leaves out each atom's field on itself, taking an atom to be all the points that lie nearest to it.", "In its projected form, r²SCAN sees the spin density only along the direction that is being tested, so a tilt of the spins away from that direction has no exchange field. Symmetry lets the spins cant when they lie along some of these directions. The projected form leaves out the energy of that canting, which can exceed the whole anisotropy, and reverse its sign. Second variation in the multicollinear form, which includes canting but can also give an ion a false anisotropy, above all one of spin ½, would make the whole energy along a less that along b +0.0016 meV per magnetic atom, in place of +0.0019.", "The finest k-mesh has 360 points, with a smearing of 0.05 eV. The directions are compared by their free energies at that smearing. The PAW data and the cutoff, of 528 eV, are the defaults of the DFT code.", "The remaining notes are on the crystal's structure and ground state.", "The magnetic order is undecided, since the lowest states are too close to rank with confidence.", "The gap depends on the order: in r²SCAN and on the same k-points, another state, with opposed spins and no net moment, has a gap that is 0.08 eV wider.", "Without a U, the gap in r²SCAN of a compound with moments on an open d shell can be several times too narrow."]}, "run_times": {"this_property": ["r²SCAN single point (11 atoms, 45 k-points, spin-polarised): 19 s on 4 vCPUs (Intel Xeon).", "NumPy and SciPy, dipolar sum over the spin density: 9 s on 4 vCPUs (Intel Xeon).", "r²SCAN single point with force-theorem magnetic anisotropy, continued from the converged state, 2 runs (11 atoms, 45 k-points, 360-point k-mesh for the non-self-consistent bands, spin-polarised): 2.4 to 3.5 min each on 4 vCPUs (Intel Xeon).", "Together these used 25 vCPU-minutes."]}}